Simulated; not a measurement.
{"formula": "La2Y3N4", "space_group": "C2/m", "property": "magnetic moments under pressure", "method": {"name": "r²SCAN, from cells of slightly less and more volume with the shape and atoms relaxed, at 0 K", "program": "dft", "known_error": "In our tests of r²SCAN on three strongly magnetic metals, the net moment's fall with pressure was within 12% of the measured one in two of them, but three times too small in YFe₂, and in 29 crystals whose d ln m/d ln V was 1 or more, another meta-GGA found no magnetic order in half, and typically differed by a factor of two in the rest."}, "notes": ["The remaining notes are on the crystal's structure and ground state.", "r²SCAN can give a metal moments that are too large, or that the real one lacks, and can choose the wrong order."], "caution": "The crystal's structure or ground state is in some doubt; see the notes after the results.", "structure": {"cell": {"a": 11.666, "b": 3.496, "c": 8.846, "beta": 116.46}, "sites": [["La", "4i", 0.4004, 0, 0.6104], ["Y", "2a", 0, 0, 0], ["Y", "4i", 0.2159, 0, 0.825], ["N", "4i", 0.1897, 0, 0.2809], ["N", "4i", 0.3923, 0, 0.0898]], "relaxed_in": "r²SCAN", "starting_structure": "a calculated one from the Alexandria database"}, "values": {"log_moment_slope_with_log_volume": -0.6, "hydrostatic_bulk_modulus_GPa": 98.1}, "ground_state": {"method": "r²SCAN", "program": "dft", "energy_above_hull_meV_per_atom": 95, "magnetic_order": "ferromagnetic", "kind_of_order_is_decided_in_this_method": false}, "notes_on_the_results": {"notes": ["With 2% less and more volume (steps of 0.02 in ln V), and the shape and atoms relaxed, in the same magnetic order, the pressure changes by +2.07 and −1.86 GPa, which is a bulk modulus of 98.1 GPa. Each 1% of volume changes a by 0.29%, b by 0.28% and c by 0.42%, and the angles too.", "The integral of the spin density's size, which is 0.19 μB per atom, changes by +0.94% when squeezed and by −1.47% when stretched, so d ln m/d ln V is −0.60. The net moment changes by +0.016 and −0.025 μB per formula unit.", "The remaining notes are on the crystal's structure and ground state.", "The magnetic order is undecided, since a rougher run with opposed spins, which are slight within the atomic spheres, ended near or below parallel spins and wasn't followed up."]}, "run_times": {"this_property": ["r²SCAN relaxation in a fixed cell, 7 runs (9 atoms, 525 k-points, spin-polarised): from 42 s (3 steps) to 1.8 min (4 steps) on 16 vCPUs (Intel Xeon), summing to 7.8 min."]}}